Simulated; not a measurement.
{"formula": "ZnAuF5", "space_group": "P-1", "property": "dielectric response", "method": {"name": "r²SCAN perturbation theory, at 0 K", "program": "dft", "known_error": "In our tests against measurements, in r²SCAN, electronic permittivities under 5, in transition metals' compounds, were typically 10% off (4 crystals), and static ones under 20 were 4% off (85, mostly measured at room temperature)."}, "notes": ["The indices and the reflectance, at normal incidence, hold well below the gap and above the vibrations, and the polarisability is by Clausius and Mossotti's relation. A single permittivity is a mean over directions, and the single index and the reflectance follow from the mean electronic permittivity. The principal indices are listed lowest first, and the birefringence is their spread.", "Tensors have x along a and y in the plane of a and b, and a Born tensor is that of the atom at its site's listed position, with a row for each direction of the field. An element's sites are numbered in the structure's order.", "The listed frequencies are harmonic, at Γ and transverse, with each degenerate set given once. Stability away from Γ wasn't calculated.", "The values leave out spin–orbit coupling.", "The remaining notes are on the crystal's structure and ground state.", "In our tests on compounds of Rh, Ir, Pd, Pt or Au with oxygen or a halogen, the gap in r²SCAN was typically 30 to 50% narrower than HSE06's, which may itself be too wide."], "values": {"static_permittivity": 5.84, "electronic_permittivity": 2.9, "ionic_permittivity": 2.94, "refractive_index": 1.7, "principal_refractive_indices": [1.51, 1.778, 1.806], "birefringence": 0.296, "reflectance_below_the_gap": 0.068, "electronic_polarisability_Å3_per_formula_unit": 9.02, "static_permittivity_tensor": [[4.25, -1.05, -0.48], [-1.05, 6.2, 0], [-0.48, 0, 7.08]], "electronic_permittivity_tensor": [[2.72, -0.44, -0.09], [-0.44, 2.79, -0.15], [-0.09, -0.15, 3.19]], "born_charges_e": [{"site": "Zn", "mean": 2.53, "tensor": [[2.4, -0.28, -0.24], [-0.05, 2.5, 0.17], [-0.04, -0.29, 2.68]]}, {"site": "Au", "mean": 2.32, "tensor": [[2.18, -0.91, 0.06], [-1.09, 1.9, -0.45], [-0.2, 0.1, 2.87]]}, {"site": "F1", "mean": -1.15, "tensor": [[-1.75, 0.06, 0.07], [0.05, -0.82, -0.1], [-0.01, 0.04, -0.89]]}, {"site": "F2", "mean": -0.91, "tensor": [[-0.44, 0.12, -0.26], [0.14, -0.85, 0.72], [-0.24, 0.62, -1.45]]}, {"site": "F3", "mean": -0.93, "tensor": [[-0.98, 0.44, 0.31], [0.4, -0.94, -0.52], [0.37, -0.55, -0.88]]}], "infrared_active_frequencies_cm-1": [99, 127, 146, 163, 171, 220, 225, 296, 308, 553, 575, 588], "permittivity_that_each_adds": [0.09, 0.14, 0.07, 0.92, 0.88, 0.15, 0.03, 0.04, 0.09, 0.23, 0.11, 0.18], "other_optical_frequencies_cm-1": [125, 142, 213, 250, 540, 580], "highest_polar_longitudinal_frequency_cm-1": 644}, "structure": {"cell": {"a": 3.826, "b": 4.987, "c": 5.479, "alpha": 91.11, "beta": 98.07, "gamma": 109.31}, "sites": [["Zn", "1a", 0, 0, 0], ["Au", "1g", 0, 0.5, 0.5], ["F", "1d", 0.5, 0, 0], ["F", "2i", 0.1414, 0.3699, 0.8165], ["F", "2i", 0.1875, 0.2345, 0.3429]], "relaxed_in": "r²SCAN", "starting_structure": "a calculated one, made by putting other elements into a structure from the Materials Project or the Crystallography Open Database and relaxing it with the learned potential PET-OMat"}, "ground_state": {"method": "r²SCAN", "program": "dft", "energy_above_hull_meV_per_atom": 11, "magnetic_order": "none"}, "notes_on_the_results": {"notes": ["Of the 2.94 that the ions add to the mean permittivity, 0.92 comes from the vibration at 163 cm⁻¹ (kinetic energy 50% F and 47% Zn) and 0.88 from that at 171 cm⁻¹ (61% Zn and 34% F). The lowest vibration that adds 0.1 or more is at 127 cm⁻¹ (82% F and 11% Au), and adds 0.14. The polar vibrations' mean frequency, weighted by what each adds and taken over inverse squares, is 185 cm⁻¹. That leaves out those under 127 cm⁻¹, which together add only 0.09.", "The lowest optical vibration's kinetic energy is 60% Zn, 25% Au and 16% F, and the highest one's 85% F and 14% Au.", "The structure's symmetry forbids piezoelectricity."]}, "run_times": {"this_property": ["r²SCAN DFPT Γ-point phonons, permittivity and Born charges with their ground state (7 atoms, 168 k-points, further k-points of its own for the field's response): 34 s on 16 vCPUs (AMD EPYC)."]}}